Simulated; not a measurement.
{"material": "amorphous SiO₂/largely crystalline HfO₂ with an oxide layer of 75% Th and 25% Al", "family": "dipole layers between amorphous silica and largely crystalline hafnia", "design": {"dopant": "Th", "codopant": "Al", "share": 25}, "added_cations_1e14_per_cm2": {"Al": 1.81, "Th": 5.44}, "method": "Learned potentials made this structure. NEP89 quenched the two films, and PET-MAD relaxed them, and then, with every mass set to 25 u, melted the middle of the stack at 5000 K, held it at 3200 K for 4.5 ps, cooled it to 1400 K in 9 ps and then to 100 K, and relaxed it. r²SCAN at 500 eV (PAW, Γ point, dipole correction) then relaxed it for up to 12 steps, towards 0.12 eV/Å. Atoms tagged 0 stayed where the potentials put them, and those tagged 2 moved as one body. The undoped stacks' and crystalline oxides' values were calculated beforehand in the DFT code, with the same PAW files. A threshold shift is the vacuum step of a blank, which is the same stack with a layer of HfO₂, less this stack's.", "check_against_measurements": "This method missed its check: for six elements, differences between mean shifts were 0.32 V off, where 0.25 was allowed and predicting no change gives 0.44. That supports a large change's direction, and not its size. The other quantities are unchecked. Measured with Al alone, in other stacks: +40 mV for each 10¹⁴/cm² (Suarez-Segovia et al., IEEE Electron Device Letters), and +0.12 V for 0.56 nm of its oxide (Zheng et al., IEEE Transactions on Electron Devices, 2022). No measured shift was compared for Th.", "limits": "There is no silicon channel, gate metal or fixed charge, and the layer was put at the interface by hand. The potentials have no explicit long-range electrostatics. PET-MAD's energies favour large dipoles more than r²SCAN's do, so it probably exaggerates differences between layers. The slab's free faces can set its gap. The melt's height is fixed by an assumed volume for each oxide, which the added thickness mostly repeats.", "note": "This is one small glass. Its step scatters from glass to glass by 0.6 to 1.2 V, depending on the layer, so only the mean of many is a prediction. A state's shares are as the DFT code divides it among the atoms, and another division would give other shares.", "zero_of_the_shifts": "The blank only adds HfO₂ to HfO₂, which should shift nothing, yet its vacuum step lies 0.26 ± 0.05 V from that of the stack with no layer, for an unknown cause. So the zero of these shifts is unsure by about that much, and those from the blank were mostly more negative than the measured ones. This layer's mean shift is negative from the blank and positive from the stack with no layer, so the calculation doesn't show which way it moves a threshold.", "threshold_shift_of_all_cells_V": {"mean": -0.252, "standard_error": 0.064, "cells": 127, "mean_from_the_stack_with_no_layer": 0.019}, "r2SCAN": {"vacuum_step_hafnia_less_silica_eV": -1.586, "slab_gap_eV": 4.304, "highest_filled_state_shares": {"Si": 0.01, "O": 0.94, "Hf": 0.02, "Th": 0.03, "Al": 0.0}, "lowest_empty_state_shares": {"Si": 0.0, "O": 0.39, "Hf": 0.61, "Th": 0.0, "Al": 0.0}, "threshold_shift_V": -0.019, "largest_force_left_eV_per_angstrom": 0.066, "dopants": {"Al": {"effective_coordination_number": 4.98, "oxygen_bond_angstrom": 1.844, "share_of_its_oxygens_on_Si": 0.33, "share_of_its_oxygens_on_Hf": 0.44}, "Th": {"effective_coordination_number": 5.72, "oxygen_bond_angstrom": 2.347, "share_of_its_oxygens_on_Si": 0.59, "share_of_its_oxygens_on_Hf": 0.44}}, "Si_O_Si_bridges": 38, "oxygens_on_one_Si": 20, "O_O_bonds": 0}, "structure_from_the_learned_potentials": {"cell_angstrom": [10.5, 10.5, 29.0], "elements": "Si Si O O Si O O Si O Si Si Si O O O O Si Si O O O O Si O O O O O Si O Si O O O O O Si O Si O Si O O O O O O O O O Si O Si Si Si Si O Si O O O O O Si Si O O O O O O Si O Hf O Hf O O O O O O O O O Hf O Hf Hf O O O O O O Hf Hf O Hf Hf O O O O O O Hf Hf O Hf Hf Hf O O Hf O Hf O O Hf O Hf O O Hf Hf O Hf O O O O O O Hf O O O O Hf O Hf O O O Th O Th Th Th O O O O Th O Al O O O O O O O O Al Th", "tags": "01100001000110100010110101011010010101101011100000010111000111101101010122212111112121121221121211112112222111212221222222221211222111221122111111111111111111111111111", "positions_angstrom": [[4.136, 7.156, 6.22], [1.743, 2.333, 12.636], [8.184, 4.387, 11.066], [8.192, 3.64, 8.538], [0.783, 10.255, 5.872], [3.46, 0.611, 8.904], [5.888, 6.121, 8.438], [5.028, 6.114, 11.582], [10.328, 5.417, 7.816], [1.398, 2.364, 6.365], [1.23, 7.497, 5.791], [9.083, 8.346, 12.505], [0.727, 10.38, 9.673], [1.045, 3.868, 5.941], [2.624, 4.556, 10.395], [9.166, 0.664, 8.737], [3.33, 0.616, 7.296], [4.938, 7.411, 8.835], [8.053, 1.31, 17.911], [4.761, 0.127, 6.757], [0.867, 1.392, 13.639], [2.804, 1.329, 15.499], [5.347, 4.935, 7.416], [4.415, 2.476, 10.334], [4.253, 4.158, 8.325], [0.76, 3.645, 12.476], [7.31, 9.97, 6.973], [1.287, 7.449, 9.883], [0.228, 8.832, 10.014], [4.71, 5.647, 6.1], [9.199, 4.007, 9.84], [0.608, 2.029, 7.746], [0.932, 1.259, 5.236], [4.502, 0.055, 11.278], [3.703, 7.352, 7.778], [3.788, 5.977, 12.666], [5.804, 9.42, 7.041], [5.209, 4.759, 10.749], [1.528, 7.763, 15.047], [8.168, 1.87, 6.591], [0.041, 1.33, 9.134], [9.794, 10.191, 6.468], [1.552, 10.37, 16.914], [7.977, 2.937, 15.94], [4.56, 3.464, 15.402], [0.265, 6.257, 5.347], [1.03, 7.616, 7.42], [5.348, 8.243, 5.973], [2.071, 10.156, 6.89], [5.714, 8.797, 8.545], [7.937, 3.423, 6.964], [10.12, 2.618, 10.076], [8.584, 0.428, 7.215], [3.607, 1.094, 10.458], [4.064, 3.986, 9.928], [6.024, 7.326, 15.25], [6.418, 3.913, 6.788], [10.377, 4.962, 6.254], [2.784, 7.264, 5.363], [4.636, 7.276, 10.453], [10.38, 8.794, 11.589], [10.256, 5.299, 10.058], [7.611, 7.38, 15.377], [0.256, 6.779, 8.585], [3.882, 2.198, 14.655], [9.335, 8.887, 13.997], [2.973, 2.084, 6.667], [9.668, 7.997, 9.05], [0.846, 8.879, 5.02], [5.468, 8.542, 14.255], [8.918, 4.305, 6.01], [7.949, 5.488, 12.287], [3.608, 0.251, 23.915], [10.228, 7.248, 22.452], [6.094, 1.999, 22.152], [8.659, 5.329, 19.698], [6.092, 5.498, 22.159], [5.409, 7.763, 16.706], [7.428, 7.096, 20.108], [9.82, 0.718, 15.686], [2.012, 5.983, 18.673], [1.761, 8.67, 19.14], [0.843, 8.997, 22.16], [1.753, 9.324, 14.607], [0.841, 5.499, 22.165], [0.517, 7.258, 18.335], [3.082, 2.935, 13.402], [2.315, 2.0, 23.544], [6.295, 0.271, 18.387], [8.857, 3.748, 23.92], [8.818, 2.004, 21.956], [10.421, 1.984, 18.367], [10.013, 0.172, 20.334], [3.571, 2.006, 21.96], [7.506, 0.245, 20.075], [10.228, 3.749, 22.449], [3.82, 2.068, 19.776], [1.438, 6.584, 13.889], [1.101, 4.101, 17.576], [8.818, 1.987, 19.822], [6.093, 8.998, 22.156], [7.746, 1.322, 13.11], [10.079, 5.384, 18.168], [3.569, 8.997, 21.963], [3.606, 3.748, 23.918], [8.815, 5.498, 21.964], [2.314, 5.497, 23.548], [3.515, 9.236, 19.862], [4.446, 9.628, 18.147], [8.516, 8.931, 19.908], [2.314, 8.997, 23.547], [0.807, 0.074, 18.678], [8.857, 0.251, 23.91], [8.855, 7.248, 23.922], [7.563, 8.997, 23.544], [9.983, 7.228, 20.155], [10.231, 0.249, 22.443], [6.416, 3.747, 23.97], [3.566, 5.498, 21.962], [7.565, 2.0, 23.54], [3.606, 7.248, 23.917], [4.981, 0.249, 22.446], [6.418, 0.25, 23.97], [1.166, 3.747, 23.976], [3.558, 5.311, 19.711], [7.563, 5.497, 23.547], [6.51, 6.279, 12.244], [3.466, 5.481, 14.783], [1.168, 0.25, 23.97], [1.165, 7.251, 23.98], [6.415, 7.249, 23.972], [2.548, 3.468, 18.979], [4.872, 0.282, 20.326], [3.068, 7.378, 15.574], [4.977, 3.748, 22.444], [8.817, 8.995, 21.962], [5.162, 2.012, 18.222], [7.407, 5.746, 17.922], [0.843, 2.0, 22.156], [4.978, 7.246, 22.446], [4.854, 5.391, 18.233], [6.073, 7.088, 18.534], [2.404, 0.574, 19.756], [9.783, 9.071, 18.229], [9.111, 6.678, 12.299], [4.101, 9.677, 15.886], [0.013, 3.215, 16.13], [9.194, 2.701, 13.938], [6.193, 10.32, 12.677], [1.331, 5.764, 11.694], [2.227, 1.525, 11.289], [9.884, 3.754, 20.379], [0.431, 7.637, 16.268], [7.2, 8.857, 18.314], [8.58, 9.211, 16.087], [4.492, 7.305, 20.072], [9.331, 2.048, 16.849], [8.171, 4.603, 13.599], [7.716, 8.945, 11.911], [5.416, 5.837, 15.062], [2.256, 4.772, 16.158], [6.383, 10.345, 16.348], [7.595, 3.578, 19.285], [4.727, 3.762, 20.396], [4.858, 0.966, 14.206], [1.17, 0.466, 15.228], [6.331, 3.822, 17.15]]}, "structure_after_r2SCAN": {"cell_angstrom": [10.5, 10.5, 29.0], "elements": "Si Si O O Si O O Si O Si Si Si O O O O Si Si O O O O Si O O O O O Si O Si O O O O O Si O Si O Si O O O O O O O O O Si O Si Si Si Si O Si O O O O O Si Si O O O O O O Si O Hf O Hf O O O O O O O O O Hf O Hf Hf O O O O O O Hf Hf O Hf Hf O O O O O O Hf Hf O Hf Hf Hf O O Hf O Hf O O Hf O Hf O O Hf Hf O Hf O O O O O O Hf O O O O Hf O Hf O O O Th O Th Th Th O O O O Th O Al O O O O O O O O Al Th", "tags": "01100001000110100010110101011010010101101011100000010111000111101101010122212111112121121221121211112112222111212221222222221211222111221122111111111111111111111111111", "positions_angstrom": [[4.136, 7.156, 6.22], [1.797, 2.287, 12.528], [8.219, 4.353, 11.078], [8.192, 3.64, 8.538], [0.783, 10.255, 5.872], [3.46, 0.611, 8.904], [5.888, 6.121, 8.438], [5.072, 6.072, 11.531], [10.328, 5.417, 7.816], [1.398, 2.364, 6.365], [1.23, 7.497, 5.791], [8.906, 8.387, 12.176], [0.76, 10.374, 9.608], [1.045, 3.868, 5.941], [2.687, 4.43, 10.382], [9.166, 0.664, 8.737], [3.33, 0.616, 7.296], [4.938, 7.411, 8.835], [8.27, 0.992, 17.689], [4.761, 0.127, 6.757], [0.931, 1.305, 13.488], [2.887, 1.181, 15.267], [5.347, 4.935, 7.416], [4.539, 2.412, 10.306], [4.253, 4.158, 8.325], [0.817, 3.598, 12.399], [7.31, 9.97, 6.973], [1.296, 7.459, 9.871], [0.244, 8.844, 9.968], [4.71, 5.647, 6.1], [9.211, 3.994, 9.825], [0.608, 2.029, 7.746], [0.932, 1.259, 5.236], [4.557, -0.002, 11.268], [3.703, 7.352, 7.778], [3.834, 5.899, 12.596], [5.804, 9.42, 7.041], [5.282, 4.717, 10.711], [1.613, 7.611, 14.856], [8.168, 1.87, 6.591], [0.051, 1.322, 9.122], [9.794, 10.191, 6.468], [1.829, 10.1, 16.658], [8.055, 2.679, 15.747], [4.64, 3.333, 15.247], [0.265, 6.257, 5.347], [1.03, 7.616, 7.42], [5.348, 8.243, 5.973], [2.071, 10.156, 6.89], [5.714, 8.797, 8.545], [7.937, 3.423, 6.964], [10.128, 2.608, 10.066], [8.584, 0.428, 7.215], [3.694, 1.048, 10.442], [4.141, 3.912, 9.918], [6.161, 7.158, 15.034], [6.418, 3.913, 6.788], [10.377, 4.962, 6.254], [2.784, 7.264, 5.363], [4.628, 7.238, 10.439], [10.332, 8.875, 11.525], [10.253, 5.294, 10.038], [7.745, 7.196, 15.212], [0.256, 6.779, 8.585], [3.974, 2.077, 14.471], [8.73, 9.105, 13.62], [2.973, 2.084, 6.667], [9.672, 7.995, 9.031], [0.846, 8.879, 5.02], [5.603, 8.39, 14.064], [8.918, 4.305, 6.01], [7.99, 5.497, 12.261], [3.746, 0.075, 23.64], [10.366, 7.072, 22.177], [6.232, 1.823, 21.877], [8.762, 5.153, 19.429], [6.23, 5.322, 21.884], [5.537, 7.614, 16.481], [7.544, 6.933, 19.871], [10.011, 0.48, 15.557], [2.079, 5.782, 18.46], [1.866, 8.483, 18.891], [0.981, 8.821, 21.884], [1.718, 9.139, 14.296], [0.978, 5.323, 21.89], [0.618, 7.083, 18.078], [3.16, 2.879, 13.269], [2.453, 1.823, 23.269], [6.404, 0.115, 18.222], [8.994, 3.571, 23.645], [8.955, 1.828, 21.681], [10.606, 1.832, 18.097], [10.168, -0.006, 20.055], [3.708, 1.83, 21.685], [7.63, 0.091, 19.884], [10.366, 3.573, 22.174], [3.928, 1.907, 19.506], [1.478, 6.396, 13.762], [1.158, 3.913, 17.377], [8.982, 1.799, 19.559], [6.231, 8.822, 21.882], [7.848, 1.382, 12.83], [10.148, 5.234, 17.903], [3.706, 8.821, 21.688], [3.744, 3.572, 23.643], [8.952, 5.322, 21.688], [2.452, 5.321, 23.274], [3.608, 9.066, 19.601], [4.589, 9.426, 17.923], [8.653, 8.766, 19.653], [2.452, 8.821, 23.272], [0.934, -0.122, 18.353], [8.995, 0.075, 23.635], [8.993, 7.072, 23.647], [7.701, 8.821, 23.27], [10.097, 7.059, 19.903], [10.369, 0.073, 22.168], [6.553, 3.571, 23.695], [3.703, 5.322, 21.687], [7.703, 1.823, 23.265], [3.743, 7.072, 23.642], [5.119, 0.073, 22.17], [6.556, 0.074, 23.695], [1.303, 3.571, 23.701], [3.664, 5.131, 19.443], [7.701, 5.321, 23.272], [6.536, 6.252, 12.216], [3.567, 5.313, 14.647], [1.306, 0.074, 23.695], [1.303, 7.074, 23.704], [6.553, 7.073, 23.697], [2.668, 3.292, 18.725], [4.998, 0.115, 20.058], [3.154, 7.263, 15.383], [5.115, 3.572, 22.17], [8.955, 8.819, 21.687], [5.284, 1.841, 17.969], [7.49, 5.572, 17.71], [0.981, 1.824, 21.882], [5.116, 7.07, 22.171], [4.944, 5.239, 17.964], [6.176, 6.934, 18.31], [2.523, 0.392, 19.451], [9.892, 8.899, 17.968], [9.079, 6.736, 12.179], [4.222, 9.522, 15.683], [0.068, 3.076, 15.891], [9.276, 2.702, 13.743], [6.402, 10.267, 12.535], [1.414, 5.708, 11.599], [2.28, 1.508, 11.182], [10.027, 3.582, 20.1], [0.511, 7.472, 16.045], [7.295, 8.709, 18.106], [8.532, 9.145, 15.884], [4.609, 7.129, 19.819], [9.457, 1.848, 16.612], [8.279, 4.664, 13.589], [7.646, 8.887, 11.32], [5.523, 5.671, 14.892], [2.318, 4.598, 15.977], [6.469, 10.228, 16.145], [7.756, 3.358, 18.972], [4.855, 3.589, 20.123], [4.993, 0.889, 14.047], [1.282, 0.276, 14.999], [6.424, 3.686, 16.891]]}, "run_times": ["melt and quench of 2 cells with the learned potential PET-MAD, 64 runs (167 atoms): 3,600 to 5,682 s each on 4 vCPUs (AMD EPYC).", "r²SCAN relaxation, 127 runs (167 atoms): 162 to 1,112 s each on 16 vCPUs (AMD EPYC, Intel Xeon).", "HSE06 single point, 4 runs (167 atoms): 688 to 862 s each on 16 vCPUs (AMD EPYC, Intel Xeon)."]}